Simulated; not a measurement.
{"step": "SiBrCl2* → SiBrCl* + Cl*", "face": "Mo₃Si(110)", "about": "Part of a network of reactions for the thermal atomic layer deposition of Mo3Si on itself. The slab was cut from the crystal at rev-vdW-DF2's lattice (a = 4.891 Å), and is 6.7 Å thick, with its lowest 44% of atoms held and Si outermost. In rev-vdW-DF2 it had the lowest surface energy of 15 endings of 5 low-index faces that aren't polar, each in its smallest cell, at chemical potentials midway between those of the film's equilibria with its two neighbouring solids. In rev-vdW-DF2's tests of this slab with Cl, CO and an adatom, a finer k-mesh than the energies' moved an energy of adsorption by up to 0.008 eV (0.5%), a wider cell (where the site was the same) by 0.005 eV (0.3%), and more held layers by 0.05 eV (3.1%), where the percentages are of those energies' mean size.", "method": "Plane-wave PAW DFT in our DFT code. rev-vdW-DF2 made the structures and vibrations, from starts that learned potentials proposed, and r²SCAN+rVV10, optB88-vdW and RPBE are single points on those structures. optB88-vdW is close kin to rev-vdW-DF2, so their agreement shows little, and RPBE has no dispersion, so it binds large fragments too weakly. A star marks what is adsorbed. Each fragment is alone in its cell on a clean face, where a film that grows is crowded and rough. Energies are electronic, with no zero-point energy unless they say so. The slab is Mo48Si24, with its lowest 32 atoms held, in a cell of 1.35 nm² by 22.5 Å, with a dipole correction. Its k-mesh is 2×2 shifted for structures and 3×3 shifted for energies, which are extrapolated from a Gaussian smearing of 0.2 eV. Each energy had a search for lower electronic states. rev-vdW-DF2's also tested for a magnet, and the other methods have spin only where it found one. Wavenumbers are with the slab held still, so by the reduced mass the stretch of a bond to one of its atoms is too low, by up to about half where that atom is much the lighter. Reactants and products are each at their lowest found, and apart, from runs that aren't among those timed here. Atoms count as bonded within 1.22 times the sum of their covalent radii plus 0.1 Å, and hollows of different stacking aren't told apart.", "search": "The learned potential PET-MAD began 18 scans and 40 guesses with the bonds half made, and refined the lowest, which it also tried at 24 other places. Another learned potential climbed from 32 copies of the lowest tops. DFT tried 3 of the lowest paths, and a lower one may exist. Moves between sites and conformers are taken to be faster than the step. One calculator jumped between all these structures, which is the likely cause of any warning on its trajectory's energy.", "known_errors": ["Against 15 barriers of small molecules on Ru, Rh, Ir and NiAl, derived from measurements (three are those of functionals that match molecular beams, one of them RPBE), the mean absolute error was 0.41 eV (46% of the mean size) in rev-vdW-DF2, 0.50 (55%) in r²SCAN+rVV10, 0.35 (39%) in optB88-vdW and 0.16 (18%) in RPBE. On average rev-vdW-DF2 put the 7 from the gas 0.56 eV (77%) too low, the 5 splittings on the surface 0.29 eV (31%) too low and the 3 recombinations 0.28 eV (22%) too high. In rev-vdW-DF2, 29 differences between them of over 0.2 eV (0.87 on average) were 58% off, and 86% had the right sign. So rev-vdW-DF2 missed our pass mark (0.2 eV and 25%, with differences under 50% off and 85% right in sign). RPBE met it. Trends between faces are barely tested. No measured case had a halogen, a precursor or a large ligand, or was on Mo or a silicide.", "A random 162 steps were searched again on PET-MAD alone, about three times as hard and from another seed. In rev-vdW-DF2 its top was over 0.1 eV lower (about 14% of a typical barrier) in 24, and that much higher in 11. Only 10 of the lower ones were converged saddles that lead to the products, and those were at most 0.5 eV lower.", "As a test of the program alone, VASP made r²SCAN+rVV10 single points on the same structures for 1099 steps of smaller fragments without spin. Its barriers differed from our DFT code's by a mean 0.004 eV (0.6% of their mean size), and by at most 0.03."], "outcome": "The top is a saddle that was converged on DFT's forces, with a negative curvature along its mode. DFT relaxations from its two sides gave the structures before and after it. Those could stop at 0.05 eV/Å, so either may be a shelf and no true minimum.", "top_above_the_reactants_eV": {"rev-vdW-DF2": 0.33, "r²SCAN+rVV10": 0.41, "optB88-vdW": 0.35, "RPBE": 0.44, "range": "0.11 eV, 29% of their mean size (0.08 eV without RPBE)"}, "reaction_energy_eV": {"rev-vdW-DF2": 0.09, "r²SCAN+rVV10": 0.1, "optB88-vdW": 0.15, "RPBE": 0.16, "range": "0.07 eV, 56% of their mean size (0.06 eV without RPBE)", "signs": "agree"}, "rates": {"about": "By transition-state theory, at kT/h over the highest in free energy of the top and the two sides, with no tunnelling, diffusion or count of equivalent paths. Where two fragments meet, a constant is per site, and is to be multiplied by both coverages. The adsorbate's atoms vibrate harmonically on a rigid slab, with imaginary modes and those under 50 cm⁻¹ raised to that, which understates the entropy of what is loosely bound.", "°C": [200, 300, 400], "forward": {"rev-vdW-DF2_zero_point_change_to_the_top_eV": -0.02, "rev-vdW-DF2_prefactor_over_the_top_at_300_°C_per_s": "6.6e+12", "log10_rate_constant_per_s": {"rev-vdW-DF2": [9.5, 10.1, 10.5], "r²SCAN+rVV10": [8.6, 9.4, 9.9], "optB88-vdW": [9.3, 9.9, 10.4], "RPBE": [8.3, 9.1, 9.7], "range": [1.2, 1.0, 0.8], "range_without_RPBE": [0.9, 0.7, 0.6]}}, "backward": {"rev-vdW-DF2_zero_point_change_to_the_top_eV": -0.01, "rev-vdW-DF2_prefactor_over_the_top_at_300_°C_per_s": "5.5e+12", "log10_rate_constant_per_s": {"rev-vdW-DF2": [10.4, 10.8, 11.1], "r²SCAN+rVV10": [9.5, 10.1, 10.5], "optB88-vdW": [10.7, 11.1, 11.3], "RPBE": [9.8, 10.4, 10.7], "range": [1.2, 1.0, 0.8], "range_without_RPBE": [1.2, 1.0, 0.8]}}}, "in_rev-vdW-DF2": {"apart": {"SiBrCl2*": "Si to 1 Mo; Br to 1 Mo", "Cl*": "Cl to 1 Mo and 1 Si", "SiBrCl*": "Si to 1 Mo and 1 Si; Br to 1 Mo"}, "along_the_path": {"before": {"eV_against_the_top_on_the_structures_mesh": -0.28, "parting_Cl1–Si2_Å": 2.24, "bonded": "Cl to 1 Mo; Si to 1 Mo and 1 Si; Br to 1 Mo"}, "top": {"eV_against_the_top_on_the_structures_mesh": 0.0, "parting_Cl1–Si2_Å": 3.09, "bonded": "Cl to 1 Mo; Si to 1 Mo and 1 Si; Br to 1 Mo"}, "after": {"eV_against_the_top_on_the_structures_mesh": -0.11, "parting_Cl1–Si2_Å": 4.02, "bonded": "Cl to 1 Mo; Si to 1 Mo and 1 Si; Br to 1 Mo"}}, "at_the_top": {"bonds_to_the_slab_Å": {"Cl1–Mo(s)": [2.5], "Si2–Mo(s)": [2.39], "Si2–Si(s)": [2.91], "Br4–Mo(s)": [2.87]}, "own_bonds_Å": {"Si2–Cl3": 2.06, "Si2–Br4": 2.36}, "bader_charge_e": -0.64, "bader_charges_e": {"Cl1": -0.59, "Si2": 1.22, "Cl3": -0.71, "Br4": -0.56}, "work_function_eV": {"clean": 4.7, "with_it": 5.02}, "d_band_centre_of_the_bonded_atoms_when_clean_eV": -0.28, "largest_move_of_a_slab_atom_Å": 0.18, "wavenumbers_cm-1": "85i 42 50 57 73 108 113 128 188 233 338 539", "structure_Å": "Cl1 0.00 0.00 2.03; Si2 -3.08 0.10 1.81; Cl3 -3.35 -0.82 3.64; Br4 -3.53 2.36 2.35; Mo(s) 0.19 -0.28 -0.44; Mo(s) -2.97 -0.53 -0.50; Si(s) -5.37 0.32 0.01; Mo(s) -3.81 2.51 -0.50"}}, "run_times": ["a search for a fragment's poses with the learned potential PET-MAD (76 atoms): 484 s on 16 vCPUs (AMD EPYC).", "a search for a step's saddles with the learned potential PET-MAD (76 atoms): 545 s on 16 vCPUs (AMD EPYC).", "rev-vdW-DF2 search for a saddle and its ends in our DFT code, with the learned potential PET-MAD choosing the steps (76 atoms): 797 s on 16 vCPUs (AMD EPYC).", "rev-vdW-DF2 relaxation of a slab in our DFT code (72 atoms): 31 s on 16 vCPUs (AMD EPYC).", "rev-vdW-DF2 single point on a slab in our DFT code, with a search for lower electronic states, 3 runs (72 to 76 atoms): 19 to 370 s each on 16 vCPUs (AMD EPYC, Intel Xeon).", "r²SCAN+rVV10 single point on a slab in our DFT code, with a search for lower electronic states, 2 runs (72 to 76 atoms): 95 to 212 s each on 16 vCPUs (AMD EPYC).", "optB88-vdW single point on a slab in our DFT code, with a search for lower electronic states, 2 runs (72 to 76 atoms): 30 to 48 s each on 16 vCPUs (AMD EPYC).", "RPBE single point on a slab in our DFT code, with a search for lower electronic states, 2 runs (72 to 76 atoms): 39 to 45 s each on 16 vCPUs (AMD EPYC).", "searches for saddles and their ends with a learned potential, and not DFT (76 atoms): 17 s on one shared H100.", "rev-vdW-DF2 force constants of an adsorbate by finite differences in our DFT code (76 atoms): 413 s on 16 vCPUs (AMD EPYC)."]}